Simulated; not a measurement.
{"formula": "Cr3GaN", "space_group": "P-4m2", "property": "orbital make-up of the electronic states", "method": {"name": "r²SCAN, with Löwdin's projections of the states", "program": "our DFT code", "known_error": "In our tests on 61 crystals, our DFT code and VASP agreed within 0.05 eV on a centre and 1 point on a share nine times in ten, but another choice of orbitals often changes a share by 10 to 60% of itself, and typically moves a centre by 0.1 eV, or by 0.3 for an early metal's d and 0.7 for a metal's p."}, "notes": ["Our DFT code projects the states on free atoms' orbitals, made orthogonal by Löwdin's method, and our own script averages over energy, so counts and shares are approximate.", "A shell's centre is the mean energy of the middle 80% of its filled states, over all its element's atoms, and its marks are the means around their 10% and 90% points. Its count includes its share of the bonds, so a formally empty shell has one too.", "What a shell has below the lowest energy that is counted, as in the 2s bands of N, O and F, is left out, so its count can be short.", "Energies are from the Fermi level, and states are counted down to −12 eV, or −17 for Ga 4s. A shell may have gaps between its marks, so its centre is a mean and needn't be a level. Weight in a distant band can pull a mark far out, and the centre too.", "Densities of states are of both spins, and are converged to about 5%, except beside narrow peaks and in dips. Those at the Fermi level are averaged over about 0.1 eV, so beside a steep edge they take in its tail.", "The rest of the states lies in shells that aren't named, such as most elements' outer s, or in no orbital, as between the atoms. Most metals' empty p shells aren't projected on, so their neighbours' counts and shares take in part of that weight.", "The remaining notes are on the crystal's structure and ground state.", "A non-collinear magnetic order, of which none was calculated, may be lower.", "r²SCAN can give a metal moments that are too large, or that the real one lacks, and can choose the wrong order.", "r²SCAN puts the magnetic metals Cr, Fe and Co too low in energy beside many of their compounds, so this crystal's energy above the hull may be too high."], "values": {"filled_shells": {"Cr 3d": {"electrons_per_atom": 4.8, "centre_eV": -2.52, "lower_mark_eV": -5.8, "upper_mark_eV": -0.9}, "Ga 4s": {"electrons_per_atom": 1.2, "centre_eV": -7.53, "lower_mark_eV": -8.8, "upper_mark_eV": -3.8}, "Ga 4p": {"electrons_per_atom": 2.5, "centre_eV": -3.2, "lower_mark_eV": -6.1, "upper_mark_eV": -1.0}, "N 2p": {"electrons_per_atom": 4.3, "centre_eV": -5.87, "lower_mark_eV": -7.5, "upper_mark_eV": -2.7}}, "states_at_the_fermi_level_per_eV_per_atom": 0.48, "mean_states_per_eV_per_atom_in_ranges_from_the_fermi_level": {"−1.5 to 0 eV": 0.6, "−0.3 to 0 eV": 0.37, "0 to 0.3 eV": 0.52, "0 to 1.5 eV": 0.63}, "shares_at_the_fermi_level_percent": {"Cr 3d": 77, "Ga 4p": 11, "N 2p": 3, "Ga 4s": 2, "the rest": 7}, "states_at_the_fermi_level_per_eV_per_atom_of_its_element": {"Cr 3d": 0.62, "Ga 4s": 0.044, "Ga 4p": 0.26, "N 2p": 0.072}}, "structure": {"cell": {"a": 3.977, "c": 3.963}, "sites": [["Cr", "1a", 0, 0, 0], ["Cr", "2g", 0, 0.5, 0.445], ["Ga", "1b", 0.5, 0.5, 0], ["N", "1d", 0, 0, 0.5]], "relaxed_in": "r²SCAN", "starting_structure": "a calculated one from the Materials Project"}, "ground_state": {"method": "r²SCAN", "program": "our DFT code", "energy_above_hull_meV_per_atom": 41, "magnetic_order": "antiferromagnetic"}, "notes_on_the_results": {"notes": ["Within 1.5 eV of the Fermi level the density of states, per eV and atom and averaged over about 0.1 eV, is highest (1.02) at −1.30 eV. Within 1.5 eV of the Fermi level it is lowest (0.30) at −0.30 eV.", "The remaining notes are on the crystal's structure and ground state.", "The crystal's relaxation began in space group Pm-3m with 5 atoms in the primitive cell, and didn't keep that symmetry."]}, "run_times": {"this_property": ["Our DFT code, r²SCAN single point with density of states (10 atoms, 405 k-points, 2,601-point k-mesh for the density of states, spin-polarised): 34 s on 16 vCPUs (Intel Xeon)."]}}